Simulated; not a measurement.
{"formula": "Rb2SrThO4", "space_group": "P2/m", "property": "spin–orbit splittings at the band edges", "method": {"name": "r²SCAN with spin–orbit coupling", "program": "dft", "known_error": "In our tests on 11 semiconductors with no atom heavier than tellurium, r²SCAN's split-off energies were typically 5% under the measured ones (in Carrier and Wei, arXiv:cond-mat/0403409), while its gaps are usually too narrow, and its spin splittings have had only one test against measurement (Sakano et al., arXiv:1205.3005)."}, "notes": ["The bands, and so the gap, were made self-consistent with spin–orbit coupling, with no atom moved.", "The crystal has an inversion, which with time reversal keeps every level twofold, so no band's spins are split.", "Coordinates of k are in the reciprocal axes of the conventional cell.", "The remaining notes are on the crystal's structure and ground state.", "The gap in r²SCAN is typically 20 to 30% too narrow, by our tests.", "With spin–orbit coupling a gap in r²SCAN is usually too narrow, so it needn't be nearer the real one than the gap without."], "values": {"r²SCAN_gap_without_the_coupling_eV": 3.62, "r²SCAN_gap_with_the_coupling_eV": 3.51, "valence_top_at": "zone-boundary point k = (0.5, 0.5, −0.5)", "conduction_bottom_at": "Γ", "valence_spin_splitting_meV": 0, "valence_spin_splitting_coefficient_α_eV_Å": 0, "conduction_spin_splitting_meV": 0, "conduction_spin_splitting_coefficient_α_eV_Å": 0}, "structure": {"cell": {"a": 6.417, "b": 3.723, "c": 6.887, "beta": 108.28}, "sites": [["Rb", "1a", 0, 0, 0], ["Rb", "1e", 0.5, 0.5, 0], ["Sr", "1f", 0, 0.5, 0.5], ["Th", "1g", 0.5, 0, 0.5], ["O", "2m", 0.2577, 0, 0.6813], ["O", "2n", 0.2925, 0.5, 0.3164]], "relaxed_in": "r²SCAN", "starting_structure": "a calculated one from the Alexandria database"}, "ground_state": {"method": "r²SCAN", "program": "dft", "energy_above_hull_meV_per_atom": 0, "magnetic_order": "none"}, "notes_on_the_results": {"notes": ["Without the coupling, neither edge is a threefold level that lies clear of the other bands, so no split-off energy is given."]}, "run_times": {"this_property": ["r²SCAN+SOC single point with band energies (8 atoms, 54 k-points, with a search for the band edges over many further k-points): 8 s on 16 vCPUs (AMD EPYC)."]}}